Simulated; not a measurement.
{"material": "amorphous Hf₅₉Al₂₉Zr₁₂ oxide", "nominal_atomic_percent": {"Al": 10.16, "Hf": 20.67, "O": 64.97, "Zr": 4.2}, "how_its_cells_were_made": "The learned potential PET-MAD-S 1.6 cooled 6 melts of about 98 atoms (starting temperature 4100 to 4500 K) at 91 to 270 K/ps, with its pressure corrected to DFT's, to 45% of their starting temperature, and then to 300 K in a few ps. VASP, in r²SCAN+rVV10 without spin, then relaxed each glass's atoms and volume at 0 K. Springs kept the hot anions from pairing. So fast a quench leaves more disorder than a real glass has, and the composition may really crystallise or unmix.", "cell": "Number 6 of 6. One cell's values scatter about the glass's.", "atoms_in_the_cell": {"Al": 10, "Hf": 20, "O": 65, "Zr": 5}, "structure": {"method": "A learned potential's quench, last relaxed in r²SCAN+rVV10 by our DFT code.", "cubic_cell_side_angstrom": 10.452, "positions_angstrom": {"Al": [[8.52, 5.83, 6.51], [3.98, 0.51, 4.04], [1.73, 1.91, 2.56], [9.15, 6.59, 0.64], [7.87, 8.91, 1.3], [5.07, 10.15, 6.84], [1.49, 9.62, 4.04], [9.89, 0.35, 1.62], [7.35, 4.27, 1.51], [2.06, 6.82, 6.15]], "Hf": [[3.65, 0.75, 9.25], [3.47, 8.05, 8.64], [6.86, 3.81, 4.6], [3.38, 7.34, 3.46], [3.57, 3.93, 4.32], [1.71, 1.38, 6.68], [0.61, 5.83, 8.54], [7.44, 1.54, 9.93], [5.43, 6.37, 6.59], [5.47, 2.91, 7.73], [0.53, 4.0, 5.2], [10.12, 7.3, 3.64], [6.68, 7.04, 3.56], [1.45, 4.49, 1.37], [0.21, 2.35, 9.57], [7.15, 5.31, 9.23], [7.15, 0.3, 3.95], [4.72, 9.63, 1.4], [6.75, 8.59, 8.93], [9.05, 9.13, 6.05]], "O": [[4.73, 9.48, 9.76], [1.26, 2.42, 0.95], [5.49, 8.48, 7.28], [0.38, 2.84, 7.55], [9.14, 5.41, 8.18], [5.2, 7.06, 9.52], [6.3, 8.59, 2.15], [0.21, 10.26, 6.98], [5.03, 7.36, 4.78], [3.47, 3.99, 0.98], [5.33, 3.56, 3.23], [0.03, 1.99, 5.29], [9.4, 7.13, 5.71], [5.99, 0.63, 8.04], [10.34, 7.28, 9.8], [0.2, 6.17, 1.51], [2.13, 8.12, 5.0], [1.06, 5.42, 6.63], [8.64, 8.95, 8.11], [3.6, 7.98, 1.23], [1.43, 3.56, 3.22], [7.18, 6.71, 7.67], [5.04, 6.31, 2.56], [8.41, 10.24, 2.41], [9.29, 1.64, 0.55], [5.14, 2.15, 9.82], [7.14, 10.01, 0.02], [2.41, 0.41, 5.0], [7.73, 7.46, 10.37], [3.39, 2.0, 3.19], [2.08, 9.08, 9.8], [7.06, 5.83, 5.36], [10.12, 9.44, 0.5], [3.6, 0.83, 0.87], [0.85, 0.43, 2.73], [1.3, 8.23, 2.74], [6.9, 2.72, 6.37], [3.55, 9.47, 3.19], [2.8, 5.73, 4.66], [8.09, 0.41, 5.82], [2.57, 6.03, 2.02], [6.94, 2.57, 1.21], [5.44, 4.86, 8.13], [1.3, 7.74, 7.71], [6.01, 4.87, 0.5], [8.62, 7.48, 2.25], [9.0, 1.38, 8.59], [2.38, 3.09, 5.63], [7.51, 5.1, 3.03], [7.75, 2.19, 3.93], [7.29, 3.31, 8.88], [1.52, 0.95, 8.97], [3.4, 9.94, 7.55], [3.52, 6.7, 7.13], [5.49, 0.69, 2.69], [5.27, 0.32, 5.22], [2.51, 6.42, 9.82], [3.58, 2.07, 7.64], [8.53, 4.95, 0.39], [0.02, 5.47, 4.0], [4.99, 4.26, 5.71], [8.95, 4.15, 5.82], [7.52, 8.7, 4.6], [0.75, 4.32, 9.87], [10.27, 9.22, 4.48]], "Zr": [[4.29, 5.96, 0.67], [4.83, 2.49, 1.47], [8.92, 2.11, 6.61], [0.22, 9.31, 8.8], [1.5, 7.73, 0.8]]}}, "density": {"method": "The volume that VASP's r²SCAN+rVV10 gave after the learned potential's quench.", "known_error": "It was 4% from the measured density (root mean square) in 45 oxide glasses and dense films.", "g_per_cm3": 7.76}, "thermal_conductivity": {"method": "Calculated by the harmonic theory of Allen and Feldman, in r²SCAN+rVV10 without spin, by our plane-wave PAW DFT code. That relaxed the cell's atoms again at its volume, to 0.003 eV/Å, and found its force constants by perturbation theory, at 500 eV and Γ. They were interpolated to 4×4×4 wavevectors, with the long-ranged forces of the Born charges. A mode's diffusivity sums its couplings to the others by the heat flux, and we gave that sum's delta function a Gaussian's standard deviation of 1.3 meV, which is four spacings of the lower half of the modes. The modes have Bose–Einstein statistics, and the structure is frozen at every temperature. Anharmonicity, the long free paths of sound waves, any electrons' heat and a film's interfaces are left out.", "known_error": "It usually reads low, and it failed its check on films. For about 55 bulk oxide glasses at room temperature, it gave a median 0.8 of the measured value, and 0.65 to 1.1 for eight in ten. About a quarter of those were measured as diffusivities, which we multiplied by our own heat capacities. For 19 oxide and nitride films the median was 0.8 too, but that range was 0.5 to 1.6, and it predicted the changes between one laboratory's films no better than assuming none. In–Zn and In–Ga–Zn oxides read 0.45 to 0.75, and no oxide of Hf or Zr could be checked. Other temperatures are nearly unchecked, and the cold values can be much lower still, as Si₃N₄'s was at 100 K.", "cautions": ["Some of these results are doubtful; see the notes after them."], "at_300_k_w_per_m_k": 0.904, "along_x_y_and_z_at_300_k_w_per_m_k": [0.907, 0.88, 0.924], "by_temperature_w_per_m_k": {"100 K": 0.394, "150 K": 0.572, "200 K": 0.716, "250 K": 0.824, "300 K": 0.904, "400 K": 1.01, "500 K": 1.06, "600 K": 1.1}, "notes_on_the_results": {"cautions": ["In this cell, some interpolated modes away from Γ are imaginary, and are left out."]}}, "dielectric_response": {"method": "Perturbation theory in r²SCAN+rVV10 by our DFT code, on a shifted 2×2×2 mesh, with the ions' part from the harmonic modes at Γ. One soft mode can dominate that part in a cell.", "known_error": "These weren't themselves checked against measurements. In 356 oxide cells both constants were a median 2% above those of a method in VASP, whose static constant erred by about 25% against measured oxides. That one was 1.6 to 1.8 times too high for five of nine films with much La or Zr, and only 0.4 to 0.6 of the four highest measured constants, those of Nb₂O₅, SrTa₂O₆, LaLuO₃ and a bismuth borate.", "electronic_dielectric_constant": 4.19, "static_dielectric_constant": 29.1, "mean_born_charges_e": {"Al": 3.05, "Hf": 4.91, "O": -2.36, "Zr": 4.89}}, "notes_on_the_results": {"remarks": ["1 of the 6 melts showed Bragg peaks at first, and ended amorphous only when cooled again, faster."]}, "run_times": ["r²SCAN+rVV10 relaxation, perturbation theory with a field and Allen–Feldman sums in our DFT code (100 atoms): 664 s on 16 vCPUs (AMD EPYC)."]}